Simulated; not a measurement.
{"formula": "DyNi2Ge2", "space_group": "I4/mmm", "property": "surface energy and work function", "of": {"face": "(1 0 1)", "terminations": ["Dy, with Ni at 0.93 Å beneath it as cut", "Ni, with Ge at 0.45 Å beneath it as cut"]}, "method": {"name": "r²SCAN on a slab", "program": "our DFT code", "known_error": "In our r²SCAN tests, work functions were 0.2 eV too low on average and up to 0.7 (37 faces of 16 crystals), and five elements' mean surface energies within 21% of measurement; compounds' are untested."}, "notes": ["The slab has no spin, so any moment that Ni would take up at the face is left out.", "The surface stress is rough: in our test on one face of a metal, it went from 0.8 to 1.9 N/m with the mesh and the thickness.", "The cut breaks 18.9 Dy–Ge (3.12 Å), 18.9 Dy–Ni (3.16 Å), 9.4 Ni–Ge (2.33 Å) and 9.4 Ni–Ni (2.85 Å) bonds per nm², for the two new faces together.", "The slab's two sides differ, so its energy and stress are their means, and any pair of numbers is in the order of the terminations.", "The slab is bare and stoichiometric. A learned potential (PET-OMat) chose its cut and starting positions, from which r²SCAN relaxed it, with its middle held. A reconstruction may have been missed, and no other thickness was tried.", "The remaining notes are on the crystal's structure and ground state.", "Dy is calculated as trivalent, with its 4f electrons held in the core, so their moment and levels are left out. Its PAW file is pslibrary's, regenerated with an added f projector that was set by agreement with VASP."], "values": {"mean_surface_energy_J_per_m2": 1.65, "work_function_eV": [2.61, 4.84], "mean_tensile_surface_stress_averaged_over_directions_N_per_m": 0.7, "outer_atoms_move_out_from_slab_middle_A": [{"Dy": -0.31}, {"Ni": -0.41}]}, "structure": {"cell": {"a": 4.035, "c": 9.709}, "sites": [["Dy", "2a", 0, 0, 0], ["Ni", "4d", 0, 0.5, 0.25], ["Ge", "4e", 0, 0, 0.3707]], "relaxed_in": "r²SCAN", "starting_structure": "a calculated one from the Materials Project", "slab": {"atoms": 20, "thickness_A": 14.9, "surface_cell": {"a": 4.04, "b": 5.63, "gamma": 111.0}}}, "ground_state": {"method": "r²SCAN", "program": "our DFT code", "energy_above_hull_meV_per_atom": 0, "magnetic_order_without_4f_moments": "none"}, "notes_on_the_results": {"notes": ["Another cut of this face gives 1.6 J/m²."]}, "run_times": {"this_property": ["The learned potential PET-OMat, first guess at the structure, which DFT may not use (5 atoms): 11 s on 4 vCPUs (AMD EPYC).", "The learned potential PET-OMat, screening and relaxations of candidate slabs, 3 runs (at most 112 atoms): from 32 s (1 face) to 2.5 min (13 faces) on 16 vCPUs, summing to 3.6 min.", "Our DFT code, r²SCAN relaxation in a fixed cell, 4 runs (cell with vacuum): from 27 s (15 atoms, 81 k-points, 4 steps) to 84 s (30 atoms, 45 k-points, 5 steps) on 16 vCPUs (Intel Xeon), summing to 4.2 min.", "Our DFT code, r²SCAN single point, 4 runs: from 76 s (10 atoms, 1,512 k-points) to 2.9 min (40 atoms, 84 k-points, cell with vacuum) on 16 vCPUs (Intel Xeon), summing to 6.7 min.", "Our DFT code, r²SCAN single point, 4 runs: from 20 s (5 atoms, 14×14×14 k-mesh) to 1.8 min (15 atoms, 196 k-points, cell with vacuum) on 4 vCPUs (Intel Xeon), summing to 5.3 min.", "Together these used 4.2 vCPU-hours.", "These runs were for 4 cuts of its faces together."]}}